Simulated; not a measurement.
{"formula": "Cr2TiSe4", "space_group": "Cm", "property": "orbital make-up of the electronic states", "method": {"name": "r²SCAN, with Löwdin's projections of the states", "program": "our DFT code", "known_error": "In our tests on 61 crystals, our DFT code and VASP agreed within 0.05 eV on a centre and 1 point on a share nine times in ten, but another choice of orbitals often changes a share by 10 to 60% of itself, and typically moves a centre by 0.1 eV, or by 0.3 for an early metal's d and 0.7 for a metal's p."}, "notes": ["Our DFT code projects the states on free atoms' orbitals, made orthogonal by Löwdin's method, and our own script averages over energy, so counts and shares are approximate.", "A shell's centre is the mean energy of the middle 80% of its filled states, over all its element's atoms, and its marks are the means around their 10% and 90% points. Its count includes its share of the bonds, so a formally empty shell has one too.", "Energies are from the Fermi level, and states are counted down to −17 eV. A shell may have gaps between its marks, so its centre is a mean and needn't be a level. Weight in a distant band can pull a mark far out, and the centre too.", "Densities of states are of both spins, and are converged to about 5%, except beside narrow peaks and in dips. Those at the Fermi level are averaged over about 0.1 eV, so beside a steep edge they take in its tail.", "The rest of the states lies in shells that aren't named, such as most elements' outer s, or in no orbital, as between the atoms. Most metals' empty p shells aren't projected on, so their neighbours' counts and shares take in part of that weight.", "These states are calculated without spin–orbit coupling, which would split Se 4p.", "The remaining notes are on the crystal's structure and ground state.", "Without a U, r²SCAN can turn an insulating sulfide or selenide with moments into a metal, as r²SCAN did GaV₄S₈ in our tests, though most such metals had no gap in HSE06 either.", "r²SCAN can give a metal moments that are too large, or that the real one lacks, and can choose the wrong order."], "structure": {"cell": {"a": 13.448, "b": 3.663, "c": 6.422, "beta": 115.98}, "sites": [["Cr", "2a", 0, 0, 0], ["Cr", "2a", 0.261, 0, 0.2806], ["Ti", "2a", 0.5205, 0, 0.5729], ["Se", "2a", 0.1422, 0, 0.8299], ["Se", "2a", 0.3806, 0, 0.7324], ["Se", "2a", 0.6259, 0, 0.2989], ["Se", "2a", 0.8962, 0, 0.2564]], "relaxed_in": "r²SCAN", "starting_structure": "a calculated one from the Alexandria database"}, "values": {"filled_shells": {"Cr 3d": {"electrons_per_atom": 4.8, "centre_eV": -2.59, "lower_mark_eV": -5.0, "upper_mark_eV": -1.0}, "Ti 3d": {"electrons_per_atom": 2.7, "centre_eV": -2.68, "lower_mark_eV": -6.9, "upper_mark_eV": -0.3}, "Se 4p": {"electrons_per_atom": 4.6, "centre_eV": -3.87, "lower_mark_eV": -5.7, "upper_mark_eV": -2.0}}, "states_at_the_fermi_level_per_eV_per_atom": 0.25, "mean_states_per_eV_per_atom_in_ranges_from_the_fermi_level": {"−1.5 to 0 eV": 0.33, "−0.3 to 0 eV": 0.37, "0 to 0.3 eV": 0.4, "0 to 1.5 eV": 0.66}, "shares_at_the_fermi_level_percent": {"Ti 3d": 38, "Cr 3d": 36, "Se 4p": 18, "the rest": 7}, "states_at_the_fermi_level_per_eV_per_atom_of_its_element": {"Cr 3d": 0.31, "Ti 3d": 0.66, "Se 4p": 0.079}}, "ground_state": {"method": "r²SCAN", "program": "our DFT code", "energy_above_hull_meV_per_atom": 17, "magnetic_order": "ferromagnetic"}, "notes_on_the_results": {"notes": ["Within 1.5 eV of the Fermi level the density of states, per eV and atom and averaged over about 0.1 eV, is highest (1.00) at +0.75 eV. Within 1.5 eV of the Fermi level it is lowest (0.019) at −0.90 eV.", "The remaining notes are on the crystal's structure and ground state.", "The crystal lies 17 meV per atom above another structure of this formula, one from the Materials Project in space group C2/m."]}, "run_times": {"this_property": ["Our DFT code, r²SCAN single point with density of states (7 atoms, 600 k-points, 4,332-point k-mesh for the density of states, spin-polarised): 8.3 min on 16 vCPUs (Intel Xeon)."]}}